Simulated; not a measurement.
{"formula": "Sr2BiInS5", "space_group": "Cmc2_1", "property": "spin–orbit splittings at the band edges", "method": {"name": "r²SCAN with spin–orbit coupling", "program": "dft", "known_error": "In our tests on 11 semiconductors with no atom heavier than tellurium, r²SCAN's split-off energies were typically 5% under the measured ones (in Carrier and Wei, arXiv:cond-mat/0403409), while its gaps are usually too narrow, and its spin splittings have had only one test against measurement (Sakano et al., arXiv:1205.3005)."}, "notes": ["The bands, and so the gap, were made self-consistent with spin–orbit coupling, with no atom moved.", "Coordinates of k are in the reciprocal axes of the conventional cell.", "The remaining notes are on the crystal's structure and ground state.", "Without spin–orbit coupling, the gap in r²SCAN+rVV10 of a compound of Pb, Bi or Po can be far wider than the real one, as it is in PbTe and Bi₂Te₃.", "With spin–orbit coupling a gap in r²SCAN+rVV10 is usually too narrow, so it needn't be nearer the real one than the gap without."], "values": {"r²SCAN_gap_without_the_coupling_eV": 1.88, "r²SCAN_gap_with_the_coupling_eV": 1.67, "valence_top_at": "near k = (0.25, 1, 0)", "conduction_bottom_at": "near k = (0, 0.78, 0.23)", "valence_spin_splitting_meV": 4, "conduction_spin_splitting_meV": 61, "conduction_spin_splitting_coefficient_α_eV_Å": 0.43}, "structure": {"cell": {"a": 4.062, "b": 17.783, "c": 12.427}, "sites": [["Sr", "4a", 0, 0.1101, 0], ["Sr", "4a", 0, 0.1294, 0.3716], ["Bi", "4a", 0, 0.2173, 0.6602], ["In", "4a", 0, 0.4478, 0.2382], ["S", "4a", 0, 0.0447, 0.6245], ["S", "4a", 0, 0.2818, 0.0093], ["S", "4a", 0, 0.316, 0.3207], ["S", "4a", 0, 0.3633, 0.6823], ["S", "4a", 0, 0.4932, 0.9127]], "relaxed_in": "r²SCAN+rVV10", "starting_structure": "a calculated one from the Alexandria database"}, "ground_state": {"method": "r²SCAN+rVV10", "program": "dft", "energy_above_hull_meV_per_atom": 0, "magnetic_order": "none"}, "notes_on_the_results": {"notes": ["Without the coupling, neither edge is a threefold level that lies clear of the other bands, so no split-off energy is given.", "Spins at the valence edge: the band's two branches lie 4.0 meV apart. The edge is a valley away from the k-points at which time reversal makes them meet, so it has no Rashba coefficient.", "Spins at the conduction edge: the band's two branches lie 61 meV apart. The edge lies 0.141 Å⁻¹ from the zone-boundary point k = (0, 1, 0), where time reversal makes them meet, and 29 meV lower than the band there. Near that point they part by 2αk, with a linear coefficient α of 0.43 eV Å along [0 1 0], 0.18 along [1 0 0], and next to nothing at right angles to both. The spins turn the opposite way to k as k goes round the point, in Dresselhaus's pattern. Their component along any one axis makes up at most 84% of their squared length, with each direction of k weighted by its splitting squared."]}, "run_times": {"this_property": ["r²SCAN single point (18 atoms, 24 k-points): 13 s on 4 vCPUs (AMD EPYC).", "r²SCAN single point (18 atoms, 120 k-points): 16 s on 16 vCPUs (AMD EPYC).", "r²SCAN single point with band energies (18 atoms, 24 k-points, bands at 48 k-points): 22 s on 16 vCPUs (AMD EPYC).", "r²SCAN single point with band energies (18 atoms, 24 k-points, bands at 10 k-points): 23 s on 4 vCPUs (AMD EPYC).", "r²SCAN+SOC single point with band energies (18 atoms, 24 k-points, with a search for the band edges): 9.1 min on 16 vCPUs (AMD EPYC).", "Together these used 2.6 vCPU-hours."]}}